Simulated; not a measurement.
{"formula": "Ba2In", "space_group": "Pnma", "property": "orbital make-up of the electronic states", "method": {"name": "r²SCAN, with Löwdin's projections of the states", "program": "our DFT code", "known_error": "In our tests on 61 crystals, our DFT code and VASP agreed within 0.05 eV on a centre and 1 point on a share nine times in ten, but another choice of orbitals often changes a share by 10 to 60% of itself, and typically moves a centre by 0.1 eV, or by 0.3 for an early metal's d and 0.7 for a metal's p."}, "notes": ["Our DFT code projects the states on free atoms' orbitals, made orthogonal by Löwdin's method, and our own script averages over energy, so counts and shares are approximate.", "A shell's centre is the mean energy of the middle 80% of its filled states, over all its element's atoms, and its marks are the means around their 10% and 90% points. Its count includes its share of the bonds, so a formally empty shell has one too.", "Energies are from the Fermi level, and states are counted down to −17 eV. A shell may have gaps between its marks, so its centre is a mean and needn't be a level. Weight in a distant band can pull a mark far out, and the centre too.", "Densities of states are of both spins, and are converged to about 5%, except beside narrow peaks and in dips. Those at the Fermi level are averaged over about 0.1 eV, so beside a steep edge they take in its tail.", "The rest of the states lies in shells that aren't named, such as most elements' outer s, or in no orbital, as between the atoms. Most metals' empty p shells aren't projected on, so their neighbours' counts and shares take in part of that weight.", "The empty d shell of Ba is projected on for the shares, and not for the counts.", "The d shell of Ba is wide enough to take in part of the neighbours' states, so its weight at the Fermi level can be too high.", "These states are calculated without spin–orbit coupling, which would split Ba 5p and In 5p."], "caution": "The crystal's structure or ground state is in some doubt; see the notes after the results.", "structure": {"cell": {"a": 8.241, "b": 5.926, "c": 10.975}, "sites": [["Ba", "4c", 0.0199, 0.25, 0.19], ["Ba", "4c", 0.1731, 0.25, 0.5752], ["In", "4c", 0.236, 0.25, 0.8955]], "relaxed_in": "r²SCAN", "starting_structure": "a calculated one from the Materials Project"}, "values": {"filled_shells": {"Ba 5p": {"electrons_per_atom": 6.0, "centre_eV": -14.25, "lower_mark_eV": -14.6, "upper_mark_eV": -14.0}, "In 5s": {"electrons_per_atom": 1.7, "centre_eV": -4.79, "lower_mark_eV": -5.1, "upper_mark_eV": -4.2}, "In 5p": {"electrons_per_atom": 3.4, "centre_eV": -0.65, "lower_mark_eV": -2.6, "upper_mark_eV": -0.1}}, "states_at_the_fermi_level_per_eV_per_atom": 1.28, "mean_states_per_eV_per_atom_in_ranges_from_the_fermi_level": {"−1.5 to 0 eV": 1.07, "−0.3 to 0 eV": 1.46, "0 to 0.3 eV": 0.92, "0 to 1.5 eV": 0.87}, "shares_at_the_fermi_level_percent": {"In 5p": 48, "Ba 5d": 44, "In 5s": 1, "the rest": 7}, "states_at_the_fermi_level_per_eV_per_atom_of_its_element": {"Ba 5d": 0.84, "In 5s": 0.025, "In 5p": 1.84}}, "ground_state": {"method": "r²SCAN", "program": "our DFT code", "energy_above_hull_meV_per_atom": 10, "magnetic_order": "ferromagnetic", "kind_of_order_is_decided_in_this_method": false}, "notes_on_the_results": {"notes": ["Within 1.5 eV of the Fermi level the density of states, per eV and atom and averaged over about 0.1 eV, is highest (1.68) at the upper end of that range. Within 1.5 eV of the Fermi level it is lowest (0.13) at +0.55 eV.", "The remaining notes are on the crystal's structure and ground state.", "Learned potentials relaxed some other structures of this formula and put them higher, and DFT didn't calculate them, so one may still be lower.", "The magnetic order is undecided, since the lowest states are too close to rank with confidence. DFT often gives a metal weak moments that the real one lacks, so this one's may not be real."]}, "run_times": {"this_property": ["Our DFT code, r²SCAN single point with density of states, 4 runs (12 atoms, 528-point k-mesh for the density of states, spin-polarised): from 88 s to 4.0 min (both of those: 120 k-points) on 16 vCPUs (AMD EPYC), summing to 9.7 min.", "Of these, the runs added for the analysis of the shells used 93 vCPU-minutes.", "Of these, the runs added for the analysis of the Fermi level used 62 vCPU-minutes."]}}